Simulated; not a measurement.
{"formula": "Ti3Cu4Sn4", "space_group": "Immm", "property": "band gap", "method": {"name": "HSE06, without phonons or spin–orbit coupling", "program": "dft", "known_error": "In our tests HSE06 closed several narrow gaps, of up to 0.3 eV, and an optical one of 0.75 eV. A zero can also be false where the real crystal has a lower symmetry."}, "notes": ["The remaining notes are on the crystal's structure and ground state.", "r²SCAN can give a metal moments that are too large, or that the real one lacks, and can choose the wrong order."], "caution": "Some of these results are doubtful; see the notes after them.", "values": {"band_gap_eV": 0.0, "sizes_of_the_largest_moments_within_atomic_spheres_μB": {"Ti": 0.83}}, "structure": {"cell": {"a": 4.14, "b": 6.922, "c": 13.483}, "sites": [["Ti", "2a", 0, 0, 0], ["Ti", "4j", 0.5, 0, 0.3802], ["Cu", "8l", 0, 0.3024, 0.3204], ["Sn", "4h", 0, 0.2097, 0.5], ["Sn", "4i", 0, 0, 0.2137]], "relaxed_in": "r²SCAN", "starting_structure": "a guess, made by putting other elements into a structure that a learned potential had relaxed, and scaling its cell"}, "ground_state": {"method": "r²SCAN", "program": "dft", "energy_above_hull_meV_per_atom": 135, "band_gap_eV": 0.0, "band_gap_with_spin_orbit_eV": 0.0, "magnetic_order": "ferromagnetic"}, "notes_on_the_results": {"notes": ["Neither spin has a gap at the Fermi level in HSE06.", "HSE06's run for the gap ends with other moments than the ground state's: the net moment per formula unit goes from 1.82 to 2.12 μB."]}, "run_times": {"this_property": ["HSE06 single point with band energies (11 atoms, 80 k-points, bands at 10 k-points, spin-polarised): 71 s on 16 vCPUs (AMD EPYC).", "HSE06 single point (11 atoms, 80 k-points, spin-polarised): 60 s on 16 vCPUs (AMD EPYC).", "Together these used 35 vCPU-minutes."]}}